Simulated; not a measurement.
{"formula": "MnSbS2", "space_group": "R-3m", "property": "orbital make-up of the electronic states", "method": {"name": "r²SCAN, with Löwdin's projections of the states", "program": "our DFT code", "known_error": "In our tests on 61 crystals, our DFT code and VASP agreed within 0.05 eV on a centre and 1 point on a share nine times in ten, but another choice of orbitals often changes a share by 10 to 60% of itself, and typically moves a centre by 0.1 eV, or by 0.3 for an early metal's d and 0.7 for a metal's p."}, "notes": ["Our DFT code projects the states on free atoms' orbitals, made orthogonal by Löwdin's method, and our own script averages over energy, so counts and shares are approximate.", "A shell's centre is the mean energy of the middle 80% of its filled states, over all its element's atoms, and its marks are the means around their 10% and 90% points. Its count includes its share of the bonds, so a formally empty shell has one too.", "Energies are from the Fermi level, and states are counted down to −12 eV, or −17 for Sb 5s, Sb 5p and S 3p. A shell may have gaps between its marks, so its centre is a mean and needn't be a level. Weight in a distant band can pull a mark far out, and the centre too.", "Densities of states are of both spins, and are converged to about 5%, except beside narrow peaks and in dips. Those at the Fermi level are averaged over about 0.1 eV, so beside a steep edge they take in its tail.", "The rest of the states lies in shells that aren't named, such as most elements' outer s, or in no orbital, as between the atoms. Most metals' empty p shells aren't projected on, so their neighbours' counts and shares take in part of that weight.", "These states are calculated without spin–orbit coupling, which would split Sb 5p.", "The remaining notes are on the crystal's structure and ground state.", "Without a U, r²SCAN can turn an insulating sulfide or selenide with moments into a metal, as r²SCAN did GaV₄S₈ in our tests, though most such metals had no gap in HSE06 either.", "r²SCAN can give a metal moments that are too large, or that the real one lacks, and can choose the wrong order."], "values": {"filled_shells": {"Mn 3d": {"electrons_per_atom": 5.2, "centre_eV": -3.69, "lower_mark_eV": -5.3, "upper_mark_eV": -1.6}, "Sb 5s": {"electrons_per_atom": 1.9, "centre_eV": -8.8, "lower_mark_eV": -11.6, "upper_mark_eV": -2.8}, "Sb 5p": {"electrons_per_atom": 2.8, "centre_eV": -3.2, "lower_mark_eV": null, "upper_mark_eV": -0.6}, "S 3p": {"electrons_per_atom": 4.7, "centre_eV": -3.76, "lower_mark_eV": -6.1, "upper_mark_eV": -1.4}}, "states_at_the_fermi_level_per_eV_per_atom": 0.47, "mean_states_per_eV_per_atom_in_ranges_from_the_fermi_level": {"−1.5 to 0 eV": 0.37, "−0.3 to 0 eV": 0.43, "0 to 0.3 eV": 0.53, "0 to 1.5 eV": 0.48}, "shares_at_the_fermi_level_percent": {"S 3p": 44, "Sb 5p": 25, "Mn 3d": 23, "Sb 5s": 3, "the rest": 4}, "states_at_the_fermi_level_per_eV_per_atom_of_its_element": {"Mn 3d": 0.43, "Sb 5s": 0.058, "Sb 5p": 0.47, "S 3p": 0.41}}, "structure": {"cell": {"a": 3.503, "c": 24.198}, "sites": [["Mn", "3a", 0, 0, 0], ["Sb", "3b", 0, 0, 0.5], ["S", "6c", 0, 0, 0.3889]], "relaxed_in": "r²SCAN", "starting_structure": "a calculated one from the Alexandria database"}, "ground_state": {"method": "r²SCAN", "program": "our DFT code", "energy_above_hull_meV_per_atom": 144, "magnetic_order": "ferromagnetic"}, "notes_on_the_results": {"notes": ["Part of Sb 5p lies far down, among the s bands, which pull its lower mark down to −8.5 eV, so that isn't given as a value.", "Within 1.5 eV of the Fermi level the density of states, per eV and atom and averaged over about 0.1 eV, is highest (0.62) at +1.35 eV. Within 1.5 eV of the Fermi level it is lowest (0.25) at −0.95 eV."]}, "run_times": {"this_property": ["Our DFT code, r²SCAN single point with density of states (4 atoms, 12×12×12 k-mesh, 22×22×22 k-mesh for the density of states, spin-polarised): 32 s on 16 vCPUs (AMD EPYC)."]}}